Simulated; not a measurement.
{"series": "Capture at the (0/-1) level of Ge on an anion's site, in several hosts", "what_changes": "the host", "about": "These values are gathered from the members' own records, and the series may have further members that aren't given here. A pair of members is compared in the methods that have both. The methods disagree on it if two put it in opposite orders, each by more than any stated margin, and it's otherwise too close to tell if one is within that margin. Signs are counted likewise. A percentage is null where the mean size is within the margin. Agreement between methods doesn't show that they're right.", "quantities": [{"quantity": "the level above the valence band, in eV", "methods_and_checks": ["DFT, in supercells of 120 to 224 sites, with the screened hybrid HSE06, r²SCAN with 1/ε∞ of exact exchange (DD-r²SCAN), the middle-range hybrid HISS and plain r²SCAN. Each has its own band edges and its own curves, along the line between the two charges' minima. A small v is a vacancy. HSE06's levels passed their lab check, missing 55 measured ones, mostly in Si, Ge and GaN, by 0.13 eV on average (10% of the gap), while HISS's and r²SCAN's failed it. HSE06's differences within a host missed by 0.14 eV, nearly their own mean size, its only three in oxides were about 0.4 eV too shallow, and no gate oxide or silicon nitride was checked."], "members": [{"member": "Ge_P in zinc-blende InP", "HSE06": 0.27, "DD-r²SCAN": 0.31, "HISS": 0.38, "r²SCAN": 0.15}, {"member": "Ge_P in zinc-blende GaP", "DD-r²SCAN": 0.32, "HISS": 0.38, "r²SCAN": 0.15}, {"member": "Ge_N in wurtzite GaN", "HSE06": 1.85, "HISS": 2.18, "r²SCAN": 1.37}, {"member": "Ge_N in wurtzite AlN", "HSE06": 2.95, "DD-r²SCAN": 3.47, "HISS": 3.41, "r²SCAN": 2.44}]}, {"quantity": "the mean of the two charges' relaxation energies, in eV", "methods_and_checks": ["DFT, in supercells of 120 to 224 sites, with the screened hybrid HSE06, r²SCAN with 1/ε∞ of exact exchange (DD-r²SCAN), the middle-range hybrid HISS and plain r²SCAN. Each has its own band edges and its own curves, along the line between the two charges' minima. A small v is a vacancy. These missed their lab check: 20 in HSE06, mostly in GaN, were too large by 0.17 eV on average (53% of their mean), as an offset and not a factor, though changes within a host were good to 28%."], "members": [{"member": "Ge_P in zinc-blende InP", "note": "HSE06's, DD-r²SCAN's, HISS's and r²SCAN's rest on an extended curve.", "HSE06": 0.18, "DD-r²SCAN": 0.16, "HISS": 0.27, "r²SCAN": 0.08}, {"member": "Ge_P in zinc-blende GaP", "note": "HSE06's, DD-r²SCAN's and HISS's rest on an extended curve.", "HSE06": 0.18, "DD-r²SCAN": 0.15, "HISS": 0.27, "r²SCAN": 0.07}, {"member": "Ge_N in wurtzite GaN", "HSE06": 0.54, "HISS": 0.6}, {"member": "Ge_N in wurtzite AlN", "HSE06": 0.7, "DD-r²SCAN": 0.73, "HISS": 0.75, "r²SCAN": 0.69}]}, {"quantity": "the classical barrier to capturing an electron, in eV, where the level is in the gap and the curves give one under 2.5", "methods_and_checks": ["DFT, in supercells of 120 to 224 sites, with the screened hybrid HSE06, r²SCAN with 1/ε∞ of exact exchange (DD-r²SCAN), the middle-range hybrid HISS and plain r²SCAN. Each has its own band edges and its own curves, along the line between the two charges' minima. A small v is a vacancy. These missed their lab check: half of 16 in HSE06 were 0.12 to 2.3 eV where the measured activation energy is under 0.09, so a high one doesn't show that the real capture is slow."], "members": [{"member": "Ge_P in zinc-blende InP"}, {"member": "Ge_P in zinc-blende GaP", "note": "HSE06's, DD-r²SCAN's, HISS's and r²SCAN's rest on an extended curve."}, {"member": "Ge_N in wurtzite GaN"}, {"member": "Ge_N in wurtzite AlN"}]}, {"quantity": "the classical barrier to capturing a hole, in eV, where the level is in the gap and the curves give one under 2.5", "methods_and_checks": ["DFT, in supercells of 120 to 224 sites, with the screened hybrid HSE06, r²SCAN with 1/ε∞ of exact exchange (DD-r²SCAN), the middle-range hybrid HISS and plain r²SCAN. Each has its own band edges and its own curves, along the line between the two charges' minima. A small v is a vacancy. These missed their lab check: half of 16 in HSE06 were 0.12 to 2.3 eV where the measured activation energy is under 0.09, so a high one doesn't show that the real capture is slow."], "members": [{"member": "Ge_P in zinc-blende InP", "note": "HSE06's, DD-r²SCAN's, HISS's and r²SCAN's rest on an extended curve.", "HSE06": 0.04, "DD-r²SCAN": 0.07, "HISS": 0.04, "r²SCAN": 0.03}, {"member": "Ge_P in zinc-blende GaP", "note": "HSE06's, DD-r²SCAN's, HISS's and r²SCAN's rest on an extended curve.", "HSE06": 0.03, "DD-r²SCAN": 0.09, "HISS": 0.05, "r²SCAN": 0.04}, {"member": "Ge_N in wurtzite GaN", "note": "HSE06's, DD-r²SCAN's, HISS's and r²SCAN's rest on an extended curve."}, {"member": "Ge_N in wurtzite AlN", "note": "HSE06's, HISS's and r²SCAN's rest on an extended curve."}]}]}